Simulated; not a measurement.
{"formula": "Ti3MnIr4", "space_group": "P4/mmm", "property": "magnetic ground state among collinear orders", "method": {"name": "r²SCAN", "program": "dft", "known_error": "On metals of V to Ni other than oxides and halides in our tests, it told rightly whether a magnet has a net moment or is an antiferromagnet in 82 of 96, made strong magnets' net moments 14% too large on average, and gave moments to 13 of 22 that have no magnetic order. Its competing phases and elements may have used any of our builds. Put on one zero, their energies agreed within 0.13 meV per atom in nine of ten, but about one magnetic run in fifty ended in another state."}, "notes": ["The moments are spins alone, and a site's is that within a sphere whose radius is about 0.4 of its atom's shortest bond.", "A label such as Ti3 counts that element's sites, in the structure's order.", "The values with spin–orbit coupling rest on a further run, with no atom moved and the spins started along c. All the others leave it out.", "The polarisation is averaged over about 0.1 eV.", "Moments that are too large can reverse the polarisation's sign, as they do in iron.", "In our tests r²SCAN made most magnetic metals' net moments too large, a few by over half. A weak moment can be several times too large, and even a large one may not be real."], "caution": "Some of these results are doubtful; see the notes after them.", "structure": {"cell": {"a": 4.44, "c": 5.987}, "sites": [["Ti", "1a", 0, 0, 0], ["Ti", "1b", 0, 0, 0.5], ["Ti", "1c", 0.5, 0.5, 0], ["Mn", "1d", 0.5, 0.5, 0.5], ["Ir", "4i", 0, 0.5, 0.2469]], "relaxed_in": "r²SCAN", "starting_structure": "a calculated one from the Alexandria database"}, "values": {"magnetic_order": "ferromagnetic", "kind_of_order_is_decided_in_this_method": true, "net_moment_μB_per_formula_unit": 5.99, "magnetisation_T": 0.59, "site_moments_μB": {"Ti3": 0.14, "Ti2": 0.08, "Mn": 3.97, "Ir": 0.42}, "spin_polarisation_at_fermi_level_percent": 22, "with_spin_orbit": {"sizes_of_spin_moments_μB": {"Mn": 3.96, "Ir": 0.39}, "net_spin_moment_μB_per_formula_unit": 5.8}, "without_it_on_the_same_k_points": {"sizes_of_spin_moments_μB": {"Mn": 3.97, "Ir": 0.41}, "net_spin_moment_μB_per_formula_unit": 5.88}, "list_of_orders": [{"order": "parallel spins", "energy_meV_per_magnetic_atom": 0}, {"order": "spins opposed in none of the Mn–Mn pairs at 4.44 Å and all at 5.99 Å", "energy_meV_per_magnetic_atom": 0.2}, {"order": "spins opposed in 1/4 of the Mn–Mn pairs at 4.44 Å and none at 5.99 Å", "energy_meV_per_magnetic_atom": 39}, {"order": "spins opposed in 1/4 of the Mn–Mn pairs at 4.44 Å and all at 5.99 Å", "energy_meV_per_magnetic_atom": 65}, {"order": "spins opposed in all of the Mn–Mn pairs at 4.44 Å and none at 5.99 Å", "energy_meV_per_magnetic_atom": 65}]}, "ground_state": {"method": "r²SCAN", "program": "dft", "energy_above_hull_meV_per_atom": 49}, "notes_on_the_results": {"notes": ["By their coarse meshes of k-points, the list's energies can be several meV off.", "The crystal's relaxation moved far from the starting structure.", "The crystal's relaxation began in space group Pmma with 16 atoms in the primitive cell, and ended within 0.03 Å of the higher symmetry of space group P4/mmm.", "This is the lowest state found from 14 collinear starts. The list's distances and energies, per Mn, are from rougher runs with fewer k-points, on the structure relaxed from parallel spins. With the two compared states relaxed and with the full k-points, the best other state (spins opposed in all of the pairs at 4.44 Å and none at 5.99 Å) lies 5.8 meV per Mn higher. The list leaves out further states, from +44 up.", "The best other state, which lay at +65 meV per Mn in the rougher runs, has relaxed into a structure that differs from the ground state's by a strain of up to 2.3% and shifts of up to 0.33 Å. A start with parallel spins that is relaxed from there reaches no clearly lower form."]}}